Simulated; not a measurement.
{"formula": "Cs4Pa3PuS12", "space_group": "Im-3m", "property": "altermagnetism and spin splitting", "method": {"name": "r²SCAN+rVV10", "program": "dft", "known_error": "Its classing of a given order agreed with a second analysis for all 137 antiferromagnets in our tests, so it is as sure as the calculated order and structure."}, "notes": ["These values belong to the calculated collinear order, which may well not be the real one, and another order would have others.", "In the calculated order, spins are opposed in half of the Pu–Pu pairs at 9.09 Å and in 2/3 at 10.50 Å. The real crystal's pattern can be another.", "The values leave out spin–orbit coupling.", "The remaining notes are on the crystal's structure and ground state.", "Few compounds of Pa have been made, so a missing competing phase is likelier than usual.", "A partly filled 5f shell has several states in r²SCAN, and a calculation can end in one that is up to 0.1 eV per atom above the lowest, with another gap and another ranking of the magnetic orders.", "The moments on plutonium are the spins alone, without the orbital moment, which opposes the spin and is usually as large or larger. The real moments on plutonium, and their order, may be quite different, or they may vanish.", "r²SCAN puts the filled 5f levels of plutonium too high and the empty ones too low, so the real gap may be much wider than r²SCAN's.", "r²SCAN+rVV10 can choose the wrong magnetic order, or give one to a crystal that really has none."], "structure": {"cell": {"a": 10.499}, "sites": [["Cs", "8c", 0.25, 0.25, 0.25], ["Pa", "6b", 0, 0.5, 0.5], ["Pu", "2a", 0, 0, 0], ["S", "12d", 0.25, 0, 0.5], ["S", "12e", 0.2495, 0, 0]], "relaxed_in": "r²SCAN+rVV10", "starting_structure": "a calculated one from the Alexandria database"}, "values": {"is_altermagnet": false, "largest_spin_moment_within_a_sphere_μB": 3.56}, "ground_state": {"method": "r²SCAN+rVV10", "program": "dft", "energy_above_hull_meV_per_atom": 42, "magnetic_order": "antiferromagnetic", "kind_of_order_is_decided_in_this_method": false}, "notes_on_the_results": {"notes": ["It isn't an altermagnet, since a translation takes one spin's atoms to the other's, which makes the two spins' bands the same at every k-point. None of the orders that were searched is one."]}}